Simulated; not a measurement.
{"formula": "Cs3RbCd2F9", "space_group": "P-3m1", "property": "band gap", "method": {"name": "HSE06, without phonons or spin–orbit coupling", "program": "dft", "known_error": "In our tests HSE06 and r²SCAN disagreed on which magnets are half-metals, as on Co₂MnSi and Co₂FeSi, and we have no test of one spin's gap against measurement."}, "notes": ["HSE06 exaggerates a metal's splitting of the spins, and can make a half-metal of one that really has no such gap, or no moments.", "The calculation keeps the crystal's symmetry, so it could miss a gap that needs orbitals or charges to order, or atoms to pair.", "The remaining notes are on the crystal's structure and ground state.", "Without a U, r²SCAN can turn an insulating oxide or halide with moments into a metal.", "r²SCAN can give a metal moments that are too large, or that the real one lacks, and can choose the wrong order."], "caution": "The crystal's structure or ground state is in some doubt; see the notes after the results.", "values": {"band_gap_eV": 0.0, "gap_of_one_spin_eV": 6.69, "sizes_of_the_largest_moments_within_atomic_spheres_μB": {"Cd": 0.11, "F": 0.1}}, "structure": {"cell": {"a": 6.514, "c": 8.153}, "sites": [["Cs", "1a", 0, 0, 0], ["Cs", "2d", "1/3", "2/3", 0.3406], ["Rb", "1b", 0, 0, 0.5], ["Cd", "2d", "1/3", "2/3", 0.8544], ["F", "3e", 0.5, 0, 0], ["F", "6i", 0.1801, 0.8199, 0.7006]], "relaxed_in": "r²SCAN", "starting_structure": "a calculated one from the Alexandria database"}, "ground_state": {"method": "r²SCAN", "program": "dft", "energy_above_hull_meV_per_atom": 20, "band_gap_eV": 0.0, "magnetic_order": "ferromagnetic", "kind_of_order_is_decided_in_this_method": false}, "notes_on_the_results": {"notes": ["It is a half-metal in HSE06: the majority spin has a gap of 6.69 eV, with the Fermi level about 0.7 eV above the gap's lower edge.", "In r²SCAN it is a half-metal too.", "The remaining notes are on the crystal's structure and ground state.", "The magnetic order is undecided, since a rougher run with opposed spins, which are slight within the atomic spheres, ended near or below parallel spins and wasn't followed up.", "The ground state's Fermi level lies about 0.2 eV below a gap of about 5.0 eV, with 1 hole between them for every 15 atoms."]}, "run_times": {"this_property": ["HSE06 single point with band energies (15 atoms, 4×4×4 k-mesh, bands at 4 k-points, spin-polarised): 34 s on 16 vCPUs (AMD EPYC)."]}}